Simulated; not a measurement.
{"formula": "Ba3V2O8", "space_group": "R-3m", "property": "the optical frequencies, with the atoms that move in each", "method": {"name": "lattice dynamics at Γ, starting from the crystal as relaxed in SCAN", "program": "VASP 6.6.1", "run_in": "SCAN", "as_run": ["VASP calculated the vibrations at Γ from displacements in SCAN, for the relaxed crystal."], "in_general": "The harmonic frequencies at the zone centre of the primitive cell are calculated in the ground state's own method and magnetic order, for a metal or an insulator. They leave out the longitudinal shift, anharmonicity and the rest of the zone, so they can't show that a crystal is stable. Against 15 or more crystals' measurements, r²SCAN's and HSE06's highest frequency was typically 2 or 3% off, more if soft. Our DFT code gives the force constants, or VASP the forces on displaced atoms, from which our own scripts take them. The scripts impose the crystal's symmetry and the acoustic sum rule, and find the modes."}, "notes": ["VASP calculated the vibrations at Γ from displacements in SCAN, for the relaxed crystal."], "structure": {"cell": {"a": 5.777, "c": 21.311}, "sites": [["Ba", "3a", 0, 0, 0], ["Ba", "6c", 0, 0, 0.2052], ["V", "6c", 0, 0, 0.4072], ["O", "6c", 0, 0, 0.3277], ["O", "18h", 0.1612, 0.8388, 0.5657]], "relaxed_in": "SCAN", "starting_structure": "a measured one from the Crystallography Open Database"}, "values": {"lowest_optical_vibration_at_Γ_in_cm⁻¹": 42, "highest_vibration_at_Γ_without_the_longitudinal_shift_in_cm⁻¹": 877}, "notes_on_the_results": {"notes": ["Optical vibrations at Γ in cm⁻¹, each with the element that has the largest share of its kinetic energy: 42 (×2, 66% Ba), 100 (100% O), 104 (×2, 96% Ba), 105 (×2, 52% Ba), 108 (93% Ba), 121 (100% O), 130 (×2, 58% O), 137 (99% Ba), 164 (36% Ba), 168 (×2, 77% O), 170 (×2, 98% O), 182 (50% V), 330 (×2, 100% O), 347 (×2, 90% O), 359 (×2, 83% O), 378 (79% O), 381 (×2, 79% O), 422 (90% O), 800 (×2, 64% O), 804 (×2, 64% O), 829 (74% O), 853 (64% O), 865 (100% O), 877 (93% O). In a polar crystal these are the transverse frequencies.", "Each element's frequency in cm⁻¹, if one of its atoms moved in every primitive cell, all in step, with the other atoms held, as a root mean square over sites and directions: Ba 101, V 523 and O 475. The root mean square of all the frequencies at Γ, with the three acoustic ones as zero, is 428 cm⁻¹."]}, "run_times": {"this_calculation": ["VASP, SCAN forces in one displaced cell for Γ phonons, 12 runs (13 atoms, 4×4×4 k-mesh): 2.3 to 4.6 min each on 16 vCPUs, summing to 42 min."]}}